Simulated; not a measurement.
{"material": "amorphous SiO₂/largely crystalline HfO₂ with an oxide layer of 50% Mo and 50% P", "family": "dipole layers between amorphous silica and largely crystalline hafnia", "design": {"dopant": "Mo", "codopant": "P", "share": 50}, "added_cations_1e14_per_cm2": {"Mo": 3.63, "P": 3.63}, "method": "Learned potentials made this structure. NEP89 quenched the two films, and PET-MAD relaxed them, and then, with every mass set to 25 u, melted the middle of the stack at 5000 K, held it at 3200 K for 4.5 ps, cooled it to 1400 K in 9 ps and then to 100 K, and relaxed it. r²SCAN at 500 eV (PAW, Γ point, dipole correction) then relaxed it for up to 12 steps, towards 0.12 eV/Å. Atoms tagged 0 stayed where the potentials put them, and those tagged 2 moved as one body. The undoped stacks' and crystalline oxides' values were calculated beforehand in the DFT code, with the same PAW files. A threshold shift is the vacuum step of a blank, which is the same stack with a layer of HfO₂, less this stack's. In trials with P alone, no chain of bonds joined the silica to the hafnia in 3 of 16 cells. The shift of such a cell is that of two separate faces with the oxide between them, and not of a bonded gate stack.", "check_against_measurements": "This method missed its check: for six elements, differences between mean shifts were 0.32 V off, where 0.25 was allowed and predicting no change gives 0.44. That supports a large change's direction, and not its size. The other quantities are unchecked. No measured shift was compared for Mo. No measured shift was compared for P.", "limits": "There is no silicon channel, gate metal or fixed charge, and the layer was put at the interface by hand. The potentials have no explicit long-range electrostatics. PET-MAD's energies favour large dipoles more than r²SCAN's do, so it probably exaggerates differences between layers. The slab's free faces can set its gap. The melt's height is fixed by an assumed volume for each oxide, which the added thickness mostly repeats.", "note": "This is one small glass. Its step scatters from glass to glass by 0.6 to 1.2 V, depending on the layer, so only the mean of many is a prediction. A state's shares are as the DFT code divides it among the atoms, and another division would give other shares.", "zero_of_the_shifts": "The blank only adds HfO₂ to HfO₂, which should shift nothing, yet its vacuum step lies 0.26 ± 0.05 V from that of the stack with no layer, for an unknown cause. So the zero of these shifts is unsure by about that much, and those from the blank were mostly more negative than the measured ones.", "threshold_shift_of_all_cells_V": {"mean": -0.335, "standard_error": 0.084, "cells": 124, "mean_from_the_stack_with_no_layer": -0.061}, "r2SCAN": {"vacuum_step_hafnia_less_silica_eV": -0.483, "slab_gap_eV": 2.275, "highest_filled_state_shares": {"O": 0.95, "Si": 0.0, "Hf": 0.05, "P": 0.0, "Mo": 0.0}, "lowest_empty_state_shares": {"O": 0.41, "Si": 0.02, "Hf": 0.0, "P": 0.01, "Mo": 0.56}, "threshold_shift_V": -1.294, "largest_force_left_eV_per_angstrom": 0.213, "dopants": {"Mo": {"effective_coordination_number": 4.05, "oxygen_bond_angstrom": 1.799, "share_of_its_oxygens_on_Si": 0.16, "share_of_its_oxygens_on_Hf": 0.26}, "P": {"effective_coordination_number": 3.95, "oxygen_bond_angstrom": 1.535, "share_of_its_oxygens_on_Si": 0.19, "share_of_its_oxygens_on_Hf": 0.44}}, "Si_O_Si_bridges": 45, "oxygens_on_one_Si": 6, "O_O_bonds": 0}, "structure_from_the_learned_potentials": {"cell_angstrom": [10.5, 10.5, 31.0], "elements": "O O Si O Si Si Si O O O O Si O O O O O O O Si O Si O Si O Si Si O O Si O Si O O O O O Si O O Si O Si Si O O Si O O O O Si Si O O O Si O Si O O O O O O O O Si O Si Si O O O O O Hf O O Hf Hf Hf O O Hf O O O O O Hf O O Hf Hf Hf Hf O O O O O Hf O Hf O O O Hf O O O O O O O Hf Hf Hf Hf Hf O Hf Hf O O O O O O Hf O O Hf O O O Hf O O Hf O O O O P Mo P O O O O O O Mo Mo O O O P O O O O P Mo O O O O O O O O", "tags": "101011100100100101101010100100100100001110111010000001001110011101100010112121111111211222211212121111211221211222221111112121111111211112211111111111111111111111111111111111", "positions_angstrom": [[3.318, 1.521, 10.103], [4.858, 1.587, 7.661], [4.285, 7.443, 10.056], [4.294, 5.002, 6.74], [10.267, 2.37, 12.464], [2.813, 2.197, 11.504], [2.568, 7.644, 12.405], [9.667, 4.363, 6.144], [8.791, 8.791, 8.287], [1.191, 2.242, 11.75], [9.619, 6.216, 7.807], [8.195, 3.984, 6.765], [4.538, 5.936, 10.716], [8.882, 0.385, 5.193], [7.023, 5.058, 6.409], [9.242, 3.246, 11.502], [2.601, 3.229, 5.928], [3.376, 1.168, 12.607], [6.57, 3.908, 10.292], [2.325, 1.642, 6.029], [1.021, 7.274, 12.477], [7.65, 1.052, 6.039], [2.983, 7.957, 10.874], [9.894, 7.629, 8.544], [2.881, 9.0, 13.212], [5.708, 5.776, 6.996], [1.197, 8.036, 6.268], [9.032, 7.181, 12.347], [0.794, 8.129, 7.865], [0.125, 5.529, 6.714], [5.466, 8.554, 10.273], [8.999, 10.402, 8.293], [2.305, 1.253, 7.632], [5.176, 4.6, 13.052], [0.942, 1.291, 5.286], [7.701, 0.554, 7.591], [5.988, 5.991, 8.584], [3.509, 1.893, 8.539], [7.658, 9.651, 11.48], [10.296, 9.382, 11.58], [4.021, 5.139, 12.042], [0.524, 9.231, 5.415], [6.228, 8.928, 11.665], [3.874, 10.274, 13.247], [7.578, 5.037, 12.505], [8.339, 3.732, 8.362], [10.301, 7.778, 11.592], [3.242, 3.494, 8.548], [4.696, 9.592, 7.105], [5.389, 7.23, 6.335], [7.774, 2.646, 5.986], [4.857, 0.524, 6.404], [4.173, 8.086, 7.012], [7.931, 6.108, 10.195], [3.883, 7.493, 8.506], [3.593, 0.827, 5.42], [7.245, 4.98, 9.253], [0.53, 0.827, 21.683], [7.721, 6.448, 11.814], [1.544, 5.079, 7.374], [6.196, 0.616, 5.505], [9.407, 1.001, 12.502], [3.268, 3.755, 11.639], [10.305, 7.312, 10.06], [0.556, 6.672, 5.647], [9.179, 0.463, 9.812], [3.262, 6.266, 12.92], [10.387, 0.167, 5.773], [2.803, 8.039, 6.152], [2.924, 4.26, 7.143], [9.078, 10.398, 11.334], [10.269, 0.291, 7.383], [4.988, 2.719, 22.529], [8.478, 0.96, 23.065], [6.076, 4.455, 23.984], [7.789, 8.3, 19.606], [1.801, 6.201, 24.96], [5.002, 6.179, 22.502], [5.223, 7.187, 19.552], [1.763, 6.375, 21.001], [1.162, 8.563, 17.789], [7.658, 5.107, 17.117], [2.245, 9.72, 19.229], [8.488, 8.037, 22.925], [9.486, 0.952, 24.738], [9.194, 4.615, 15.735], [3.917, 0.159, 14.828], [6.074, 0.954, 23.991], [8.272, 2.702, 25.085], [3.131, 7.953, 24.922], [6.964, 6.207, 23.365], [1.089, 7.412, 19.441], [10.168, 2.878, 20.458], [1.801, 9.698, 24.964], [3.996, 7.889, 23.084], [6.964, 2.704, 23.366], [1.499, 9.518, 21.154], [8.27, 6.197, 25.081], [7.389, 10.062, 21.396], [8.478, 4.761, 18.855], [0.596, 7.908, 21.952], [9.881, 9.535, 20.343], [9.488, 4.453, 24.725], [2.558, 6.219, 23.098], [1.629, 2.536, 21.176], [3.127, 0.951, 24.911], [0.05, 2.695, 24.022], [3.083, 7.979, 21.245], [6.964, 9.705, 23.369], [8.483, 4.418, 23.003], [10.228, 5.729, 20.993], [8.27, 9.699, 25.091], [0.049, 6.2, 24.025], [0.048, 9.698, 24.033], [6.074, 7.954, 23.992], [0.761, 4.448, 25.798], [3.996, 4.456, 23.042], [4.056, 0.956, 23.063], [5.978, 8.912, 20.389], [8.67, 4.411, 20.803], [10.493, 1.974, 18.318], [7.638, 6.187, 21.383], [9.486, 7.953, 24.734], [9.242, 7.583, 21.05], [3.129, 4.454, 24.91], [6.916, 2.999, 13.656], [5.264, 10.315, 19.392], [2.589, 9.747, 23.078], [3.51, 4.043, 16.852], [7.66, 2.657, 21.364], [3.543, 0.777, 19.08], [5.08, 9.562, 22.297], [0.761, 0.953, 25.807], [9.013, 0.997, 21.092], [3.303, 5.729, 18.821], [6.506, 7.43, 12.234], [8.743, 1.164, 19.045], [1.8, 2.7, 24.958], [0.76, 7.947, 25.805], [0.161, 0.06, 17.838], [8.804, 9.627, 18.379], [2.526, 4.409, 21.286], [4.604, 2.545, 18.729], [2.553, 2.593, 23.097], [4.416, 9.478, 16.964], [5.899, 4.035, 14.315], [2.086, 5.009, 17.204], [10.326, 3.661, 15.413], [9.784, 8.197, 17.496], [5.282, 9.848, 12.593], [7.232, 7.055, 16.898], [6.802, 1.688, 11.466], [7.0, 3.189, 17.097], [1.799, 6.718, 16.842], [7.429, 3.218, 11.812], [6.038, 8.366, 16.53], [3.157, 0.995, 21.127], [2.985, 0.973, 17.024], [10.277, 3.11, 13.926], [4.732, 6.242, 18.453], [1.799, 2.008, 19.233], [5.721, 5.101, 18.177], [1.192, 4.362, 15.525], [6.537, 5.081, 15.169], [3.317, 10.229, 16.193], [5.268, 2.768, 17.078], [2.103, 9.337, 16.06], [5.563, 1.191, 16.653], [4.915, 3.171, 15.08], [5.971, 8.438, 14.863], [0.877, 4.233, 18.176], [10.262, 2.451, 16.346], [7.166, 9.649, 17.132], [4.633, 7.045, 17.133]]}, "structure_after_r2SCAN": {"cell_angstrom": [10.5, 10.5, 31.0], "elements": "O O Si O Si Si Si O O O O Si O O O O O O O Si O Si O Si O Si Si O O Si O Si O O O O O Si O O Si O Si Si O O Si O O O O Si Si O O O Si O Si O O O O O O O O Si O Si Si O O O O O Hf O O Hf Hf Hf O O Hf O O O O O Hf O O Hf Hf Hf Hf O O O O O Hf O Hf O O O Hf O O O O O O O Hf Hf Hf Hf Hf O Hf Hf O O O O O O Hf O O Hf O O O Hf O O Hf O O O O P Mo P O O O O O O Mo Mo O O O P O O O O P Mo O O O O O O O O", "tags": "101011100100100101101010100100100100001110111010000001001110011101100010112121111111211222211212121111211221211222221111112121111111211112211111111111111111111111111111111111", "positions_angstrom": [[3.364, 1.484, 10.094], [4.858, 1.587, 7.661], [4.249, 7.32, 10.062], [4.294, 5.002, 6.74], [10.354, 2.164, 12.508], [2.906, 2.068, 11.551], [2.514, 7.473, 12.352], [9.667, 4.363, 6.144], [8.791, 8.791, 8.287], [1.283, 2.08, 11.783], [9.619, 6.216, 7.807], [8.195, 3.984, 6.765], [4.561, 5.825, 10.737], [8.882, 0.385, 5.193], [7.023, 5.058, 6.409], [9.38, 3.151, 11.617], [2.601, 3.229, 5.928], [3.491, 0.997, 12.6], [6.581, 3.836, 10.261], [2.325, 1.642, 6.029], [0.967, 7.146, 12.486], [7.65, 1.052, 6.039], [2.864, 7.715, 10.795], [9.894, 7.629, 8.544], [2.878, 8.86, 13.062], [5.708, 5.776, 6.996], [1.197, 8.036, 6.268], [9.011, 7.082, 12.35], [0.794, 8.129, 7.865], [0.125, 5.529, 6.714], [5.373, 8.467, 10.358], [8.999, 10.402, 8.293], [2.305, 1.253, 7.632], [5.254, 4.734, 13.215], [0.942, 1.291, 5.286], [7.701, 0.554, 7.591], [5.988, 5.991, 8.584], [3.509, 1.893, 8.539], [7.656, 9.494, 11.437], [10.284, 9.279, 11.557], [4.099, 5.043, 12.106], [0.524, 9.231, 5.415], [6.234, 8.777, 11.705], [3.904, 10.082, 13.248], [7.632, 4.866, 12.414], [8.339, 3.732, 8.362], [10.273, 7.68, 11.59], [3.242, 3.494, 8.548], [4.696, 9.592, 7.105], [5.389, 7.23, 6.335], [7.774, 2.646, 5.986], [4.857, 0.524, 6.404], [4.173, 8.086, 7.012], [7.928, 6.063, 10.177], [3.883, 7.493, 8.506], [3.593, 0.827, 5.42], [7.228, 4.939, 9.252], [0.953, 0.018, 21.723], [7.728, 6.318, 11.808], [1.544, 5.079, 7.374], [6.196, 0.616, 5.505], [9.405, 0.855, 12.498], [3.44, 3.592, 11.759], [10.29, 7.246, 10.046], [0.556, 6.672, 5.647], [9.201, 0.406, 9.817], [3.21, 6.124, 12.909], [10.387, 0.167, 5.773], [2.803, 8.039, 6.152], [2.924, 4.26, 7.143], [9.055, 10.287, 11.317], [10.269, 0.291, 7.383], [5.399, 1.908, 22.577], [8.882, 0.146, 23.107], [6.478, 3.642, 24.027], [8.177, 7.515, 19.633], [2.203, 5.389, 25.004], [5.398, 5.365, 22.568], [5.671, 6.225, 19.784], [2.148, 5.562, 21.082], [1.532, 7.8, 17.856], [7.958, 4.536, 17.189], [2.646, 8.954, 19.258], [8.887, 7.245, 22.966], [9.888, 0.14, 24.782], [9.584, 4.094, 15.948], [3.808, -0.167, 14.836], [6.476, 0.142, 24.035], [8.674, 1.89, 25.129], [3.533, 7.14, 24.966], [7.366, 5.395, 23.409], [1.385, 6.751, 19.596], [10.56, 2.09, 20.518], [2.203, 8.886, 25.008], [4.391, 7.078, 23.138], [7.367, 1.891, 23.41], [1.885, 8.672, 21.178], [8.672, 5.384, 25.124], [7.767, 9.275, 21.433], [8.685, 4.06, 18.932], [0.974, 7.099, 22.053], [10.254, 8.762, 20.402], [9.89, 3.641, 24.769], [2.949, 5.409, 23.138], [2.025, 1.733, 21.238], [3.529, 0.138, 24.955], [0.452, 1.882, 24.066], [3.467, 7.165, 21.285], [7.366, 8.892, 23.412], [8.885, 3.616, 23.041], [10.629, 4.913, 21.011], [8.672, 8.886, 25.135], [0.451, 5.388, 24.068], [0.45, 8.886, 24.077], [6.476, 7.142, 24.036], [1.163, 3.635, 25.842], [4.405, 3.635, 23.097], [4.461, 0.141, 23.113], [6.386, 8.05, 20.474], [9.047, 3.612, 20.848], [10.91, 1.188, 18.366], [8.049, 5.402, 21.442], [9.888, 7.14, 24.778], [9.663, 6.783, 21.083], [3.531, 3.642, 24.954], [6.75, 2.77, 13.402], [5.572, 9.3, 19.366], [2.992, 8.938, 23.114], [3.692, 3.094, 17.143], [8.056, 1.857, 21.417], [3.953, 0.0, 19.117], [5.476, 8.745, 22.346], [1.163, 0.14, 25.851], [9.432, 0.197, 21.15], [3.626, 5.053, 18.902], [6.497, 7.268, 12.231], [9.162, 0.401, 19.099], [2.202, 1.887, 25.002], [1.162, 7.135, 25.849], [0.547, -0.712, 17.882], [9.175, 8.867, 18.432], [2.92, 3.609, 21.335], [5.227, 1.576, 18.6], [2.971, 1.785, 23.148], [4.803, 9.094, 16.805], [6.05, 3.929, 14.29], [2.388, 4.261, 17.356], [10.63, 3.077, 15.56], [10.149, 7.44, 17.535], [5.373, 9.667, 12.734], [7.455, 6.488, 17.071], [7.046, 1.529, 11.153], [7.306, 2.646, 16.892], [2.164, 5.976, 16.953], [7.525, 3.055, 11.71], [6.372, 7.869, 16.633], [3.612, 0.236, 21.142], [3.138, 0.31, 17.144], [10.457, 2.667, 14.052], [5.046, 5.602, 18.549], [2.213, 1.273, 19.294], [5.913, 4.458, 17.987], [1.544, 3.677, 15.645], [7.019, 4.741, 15.076], [3.513, 9.674, 16.207], [5.574, 2.205, 16.949], [2.462, 8.593, 16.111], [5.76, 0.808, 16.06], [5.06, 3.19, 15.154], [6.348, 7.827, 14.963], [1.134, 3.57, 18.315], [10.54, 1.821, 16.431], [7.572, 9.116, 17.161], [4.896, 6.692, 17.459]]}, "run_times": ["melt and quench of 2 cells with the learned potential PET-MAD, 64 runs (174 atoms): 2,265 to 5,448 s each on 4 vCPUs (AMD EPYC, Intel Xeon).", "r²SCAN relaxation, 127 runs (174 atoms): 117 to 1,138 s each on 16 vCPUs (AMD EPYC, Intel Xeon).", "HSE06 single point, 4 runs (174 atoms): 547 to 857 s each on 16 vCPUs (AMD EPYC)."]}